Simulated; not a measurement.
{"material": "amorphous SiO₂/largely crystalline HfO₂ with an oxide layer of 50% La and 50% Na, at 10.9×10¹⁴ cations/cm²", "family": "thinner and thicker dipole layers between amorphous silica and largely crystalline hafnia", "design": {"dopant": "Na", "codopant": "La", "share": 50, "cations": 12}, "added_cations_1e14_per_cm2": {"La": 5.44, "Na": 5.44}, "method": "Learned potentials made this structure. NEP89 quenched the two films, and PET-MAD relaxed them, and then, with every mass set to 25 u, melted the middle of the stack at 5000 K, held it at 3200 K for 4.5 ps, cooled it to 1400 K in 9 ps and then to 100 K, and relaxed it. r²SCAN at 500 eV (PAW, Γ point, dipole correction) then relaxed it for up to 12 steps, towards 0.12 eV/Å. Atoms tagged 0 stayed where the potentials put them, and those tagged 2 moved as one body. The undoped stacks' and crystalline oxides' values were calculated beforehand in the DFT code, with the same PAW files. A threshold shift is the vacuum step of a blank, which is the same stack with a layer of HfO₂, less this stack's. The blank's layer has as many cations as this one. What HSE06 adds to the blank is taken from a blank with eight. No cell was tested for whether bonds still join the silica to the hafnia.", "check_against_measurements": "At this dose the method failed its check. With La, Al and Y, mean shifts from the blank were 0.37 V off, where predicting no shift gives 0.29, though the three came out in the measured order. From the stack with no layer, which wasn't the check's zero, they were 0.20 V off. The measured values were interpolated or scaled from other doses, and the other elements and quantities are unchecked at this one. Measured with La alone, in other stacks: −55 mV for each 10¹⁴/cm² (Suarez-Segovia et al., IEEE Electron Device Letters), and −0.35 V from a cap of unknown dose (Sato et al., VLSI Symposium 2008). No measured shift was compared for Na.", "limits": "There is no silicon channel, gate metal or fixed charge, and the layer was put at the interface by hand. The potentials have no explicit long-range electrostatics. PET-MAD's energies favour large dipoles more than r²SCAN's do, so it probably exaggerates differences between layers. The slab's free faces can set its gap. The melt's height is fixed by an assumed volume for each oxide, which the added thickness mostly repeats.", "note": "This is one small glass. Its step scatters from glass to glass by 0.6 to 1.2 V, depending on the layer, so only the mean of many is a prediction. A state's shares are as the DFT code divides it among the atoms, and another division would give other shares.", "zero_of_the_shifts": "The blank only adds HfO₂ to HfO₂, which should shift nothing, yet its vacuum step lies 0.41 ± 0.05 V from that of the stack with no layer, for an unknown cause. So the zero of these shifts is unsure by about that much, and those from the blank were mostly more negative than the measured ones.", "threshold_shift_of_all_cells_V": {"mean": -1.613, "standard_error": 0.081, "cells": 126, "mean_from_the_stack_with_no_layer": -1.198}, "r2SCAN": {"vacuum_step_hafnia_less_silica_eV": 0.833, "slab_gap_eV": 3.526, "highest_filled_state_shares": {"O": 0.95, "Si": 0.0, "Hf": 0.05, "La": 0.0, "Na": 0.0}, "lowest_empty_state_shares": {"O": 0.65, "Si": 0.24, "Hf": 0.0, "La": 0.02, "Na": 0.09}, "threshold_shift_V": -1.863, "largest_force_left_eV_per_angstrom": 0.117, "dopants": {"La": {"effective_coordination_number": 5.62, "oxygen_bond_angstrom": 2.453, "share_of_its_oxygens_on_Si": 0.69, "share_of_its_oxygens_on_Hf": 0.42}, "Na": {"effective_coordination_number": 4.57, "oxygen_bond_angstrom": 2.377, "share_of_its_oxygens_on_Si": 0.7, "share_of_its_oxygens_on_Hf": 0.33}}, "Si_O_Si_bridges": 38, "oxygens_on_one_Si": 20, "O_O_bonds": 0}, "structure_from_the_learned_potentials": {"cell_angstrom": [10.5, 10.5, 30.0], "elements": "O Si O Si O O Si Si O Si O Si O O O O Si O O O O Si Si O O O Si O O O O O Si O O O O Si O O O O Si O O Si Si Si O O O Si O O Si O O O O O O Si Si O O O O O Si Si Si Si O Hf O O Hf O O O Hf Hf O O O Hf O Hf O Hf O O Hf O O O O Hf O O O O O Hf Hf O O Hf Hf O O Hf Hf O Hf O O Hf O O O O O O O O Hf O Hf O Hf O O O O O O Hf O O O Hf Hf Hf La Na O O O Na O La O La Na La Na Na La O O O O Na La O O O", "tags": "001110000111110001010111100110010101011101101011111100110110000000000011112222222112121111212222121111112121222222222121111222211122121211112111111111111111111111111111", "positions_angstrom": [[10.264, 2.8, 5.368], [2.263, 7.018, 6.912], [3.333, 4.205, 12.75], [3.074, 8.898, 16.464], [2.579, 5.624, 10.711], [3.798, 2.827, 8.157], [10.419, 5.594, 7.408], [8.931, 3.667, 5.877], [3.517, 6.931, 5.909], [3.161, 3.585, 14.324], [4.301, 1.07, 9.955], [4.12, 2.716, 9.786], [7.986, 3.892, 10.038], [5.871, 9.533, 10.746], [2.628, 7.058, 8.493], [5.298, 7.05, 7.733], [6.586, 6.3, 8.325], [7.289, 0.402, 16.422], [7.691, 7.498, 8.39], [8.833, 6.419, 10.513], [1.378, 5.684, 6.729], [10.025, 10.005, 14.742], [4.911, 8.647, 11.78], [9.374, 1.984, 9.682], [0.99, 10.413, 11.082], [4.754, 1.205, 6.216], [3.985, 2.627, 6.553], [6.978, 1.257, 9.86], [8.566, 9.204, 14.784], [5.816, 10.239, 8.187], [1.142, 0.468, 5.998], [5.833, 7.628, 12.613], [9.658, 3.0, 8.438], [3.977, 7.749, 10.719], [2.437, 2.69, 6.004], [10.357, 7.706, 19.747], [10.167, 6.987, 8.184], [7.631, 5.301, 10.78], [5.24, 3.492, 10.541], [3.968, 9.637, 12.592], [7.506, 3.908, 5.09], [1.294, 7.939, 10.417], [5.682, 0.268, 9.754], [3.308, 9.922, 7.308], [8.05, 2.252, 12.136], [5.055, 7.336, 6.146], [0.645, 9.362, 9.97], [9.065, 7.446, 9.281], [6.39, 5.883, 9.863], [1.555, 8.53, 17.059], [9.522, 8.945, 9.735], [2.242, 4.244, 11.517], [1.452, 8.335, 6.404], [1.031, 9.946, 8.405], [2.639, 7.11, 10.099], [2.652, 3.04, 10.471], [5.306, 8.948, 5.922], [0.737, 4.123, 11.956], [7.285, 5.177, 12.321], [5.923, 6.235, 5.28], [10.247, 4.506, 8.59], [1.723, 9.815, 6.983], [6.281, 4.722, 5.852], [6.855, 5.044, 7.341], [4.933, 3.802, 5.924], [8.547, 2.899, 7.26], [9.44, 5.187, 6.187], [0.447, 2.175, 7.853], [0.943, 2.064, 6.283], [4.836, 10.209, 6.881], [7.541, 9.294, 16.156], [7.988, 2.334, 10.576], [5.55, 0.465, 18.965], [0.613, 4.069, 19.456], [0.538, 6.39, 24.846], [0.533, 8.832, 24.908], [9.288, 2.444, 24.485], [2.284, 6.439, 22.887], [4.034, 6.389, 24.844], [2.285, 1.192, 22.903], [2.284, 7.685, 24.476], [3.866, 4.333, 19.41], [9.436, 0.525, 18.796], [9.284, 9.164, 23.094], [10.245, 0.667, 13.659], [5.787, 2.444, 24.485], [10.181, 0.2, 16.223], [6.016, 1.273, 20.782], [8.879, 2.923, 15.556], [10.236, 8.273, 17.91], [5.782, 6.443, 22.887], [2.363, 0.026, 19.169], [0.537, 5.027, 23.369], [2.285, 3.91, 23.088], [7.536, 8.832, 24.91], [0.535, 3.589, 24.904], [5.77, 5.631, 19.062], [9.285, 7.688, 24.478], [0.272, 2.387, 20.588], [7.524, 10.486, 21.272], [10.302, 3.2, 17.718], [2.144, 5.288, 18.919], [4.06, 0.368, 21.188], [7.2, 4.033, 19.512], [4.035, 10.279, 23.386], [0.523, 10.426, 21.289], [9.288, 6.44, 22.891], [8.956, 4.745, 16.52], [7.536, 10.28, 23.388], [5.787, 3.915, 23.09], [7.536, 1.147, 24.862], [2.286, 2.442, 24.486], [0.535, 10.279, 23.386], [9.289, 3.91, 23.086], [7.538, 5.026, 23.367], [0.538, 1.145, 24.862], [4.033, 8.83, 24.906], [9.298, 0.93, 20.723], [4.036, 1.144, 24.861], [4.363, 8.064, 20.488], [4.171, 5.277, 21.193], [9.018, 5.048, 19.11], [8.389, 8.682, 17.385], [5.786, 9.168, 23.098], [7.539, 3.589, 24.9], [5.786, 1.196, 22.903], [5.784, 7.686, 24.476], [4.495, 3.96, 17.491], [4.117, 9.65, 19.368], [7.52, 7.614, 20.556], [4.035, 5.026, 23.369], [2.284, 9.165, 23.095], [7.828, 2.392, 20.488], [9.286, 1.191, 22.905], [7.443, 5.14, 21.25], [7.533, 6.392, 24.84], [4.14, 8.546, 17.673], [2.038, 1.199, 20.771], [0.317, 5.196, 21.147], [3.166, 10.419, 15.928], [4.035, 3.587, 24.902], [9.128, 6.451, 20.731], [8.957, 1.613, 17.179], [5.777, 6.724, 20.828], [1.249, 6.607, 15.218], [5.908, 3.034, 12.767], [7.445, 3.037, 17.718], [4.569, 2.84, 14.698], [1.938, 2.503, 14.22], [4.897, 5.626, 11.605], [9.692, 5.328, 14.721], [5.368, 2.009, 16.78], [0.666, 8.886, 14.404], [9.927, 3.011, 13.505], [1.613, 1.096, 17.221], [2.186, 0.14, 13.444], [1.334, 1.532, 9.756], [8.321, 10.454, 8.429], [5.004, 6.243, 16.652], [2.882, 4.91, 15.223], [7.191, 5.541, 15.962], [5.418, 3.043, 20.017], [3.366, 7.666, 15.438], [2.146, 6.896, 20.715], [7.587, 6.916, 13.991], [2.52, 2.847, 19.666], [6.403, 8.245, 15.71], [10.176, 6.489, 17.012]]}, "structure_after_r2SCAN": {"cell_angstrom": [10.5, 10.5, 30.0], "elements": "O Si O Si O O Si Si O Si O Si O O O O Si O O O O Si Si O O O Si O O O O O Si O O O O Si O O O O Si O O Si Si Si O O O Si O O Si O O O O O O Si Si O O O O O Si Si Si Si O Hf O O Hf O O O Hf Hf O O O Hf O Hf O Hf O O Hf O O O O Hf O O O O O Hf Hf O O Hf Hf O O Hf Hf O Hf O O Hf O O O O O O O O Hf O Hf O Hf O O O O O O Hf O O O Hf Hf Hf La Na O O O Na O La O La Na La Na Na La O O O O Na La O O O", "tags": "001110000111110001010111100110010101011101101011111100110110000000000011112222222112121111212222121111112121222222222121111222211122121211112111111111111111111111111111", "positions_angstrom": [[10.264, 2.8, 5.368], [2.263, 7.018, 6.912], [3.145, 4.163, 12.677], [2.505, 8.833, 16.379], [2.467, 5.648, 10.712], [3.798, 2.827, 8.157], [10.419, 5.594, 7.408], [8.931, 3.667, 5.877], [3.517, 6.931, 5.909], [2.856, 3.536, 14.212], [4.243, 1.072, 9.928], [4.075, 2.721, 9.787], [7.945, 3.906, 9.996], [5.778, 9.572, 10.779], [2.628, 7.058, 8.493], [5.298, 7.05, 7.733], [6.586, 6.3, 8.325], [6.687, 0.396, 16.251], [7.691, 7.498, 8.39], [8.802, 6.402, 10.496], [1.378, 5.684, 6.729], [9.556, 9.943, 14.648], [4.764, 8.684, 11.771], [9.325, 1.987, 9.666], [0.892, 10.405, 11.077], [4.754, 1.205, 6.216], [3.985, 2.627, 6.553], [6.929, 1.268, 9.798], [8.031, 9.264, 14.627], [5.816, 10.239, 8.187], [1.142, 0.468, 5.998], [5.642, 7.596, 12.551], [9.658, 3.0, 8.438], [3.877, 7.806, 10.666], [2.437, 2.69, 6.004], [9.642, 7.701, 19.586], [10.167, 6.987, 8.184], [7.582, 5.299, 10.768], [5.197, 3.475, 10.566], [3.789, 9.656, 12.569], [7.506, 3.908, 5.09], [1.205, 7.934, 10.388], [5.631, 0.28, 9.755], [3.308, 9.922, 7.308], [7.929, 2.246, 12.085], [5.055, 7.336, 6.146], [0.585, 9.366, 9.949], [9.055, 7.437, 9.28], [6.348, 5.885, 9.851], [1.011, 8.42, 16.972], [9.475, 8.955, 9.699], [2.081, 4.233, 11.438], [1.452, 8.335, 6.404], [1.031, 9.946, 8.405], [2.561, 7.119, 10.092], [2.584, 3.081, 10.373], [5.306, 8.948, 5.922], [0.56, 4.038, 11.796], [7.2, 5.159, 12.29], [5.923, 6.235, 5.28], [10.247, 4.506, 8.59], [1.723, 9.815, 6.983], [6.281, 4.722, 5.852], [6.855, 5.044, 7.341], [4.933, 3.802, 5.924], [8.547, 2.899, 7.26], [9.44, 5.187, 6.187], [0.447, 2.175, 7.853], [0.943, 2.064, 6.283], [4.836, 10.209, 6.881], [6.968, 9.3, 15.981], [7.914, 2.35, 10.531], [4.864, 0.38, 18.836], [-0.064, 4.034, 19.334], [-0.216, 6.364, 24.667], [-0.222, 8.806, 24.728], [8.533, 2.418, 24.306], [1.529, 6.413, 22.708], [3.279, 6.363, 24.665], [1.53, 1.166, 22.724], [1.529, 7.659, 24.297], [3.156, 4.317, 19.203], [8.759, 0.522, 18.648], [8.53, 9.138, 22.915], [9.938, 0.626, 13.635], [5.032, 2.418, 24.306], [9.636, 0.074, 16.167], [5.29, 1.261, 20.622], [8.39, 2.857, 15.398], [9.62, 8.299, 17.76], [5.027, 6.417, 22.707], [1.66, -0.018, 19.0], [-0.217, 5.001, 23.19], [1.53, 3.884, 22.909], [6.781, 8.806, 24.73], [-0.219, 3.563, 24.725], [5.07, 5.614, 18.876], [8.53, 7.662, 24.298], [-0.443, 2.36, 20.452], [6.784, 10.473, 21.092], [9.688, 3.17, 17.582], [1.431, 5.268, 18.739], [3.325, 0.341, 21.023], [6.507, 4.009, 19.333], [3.28, 10.253, 23.206], [-0.219, 10.397, 21.11], [8.533, 6.414, 22.711], [8.429, 4.666, 16.457], [6.782, 10.254, 23.208], [5.032, 3.889, 22.911], [6.782, 1.121, 24.683], [1.531, 2.416, 24.306], [-0.22, 10.253, 23.207], [8.534, 3.884, 22.907], [6.784, 5.0, 23.188], [-0.216, 1.119, 24.683], [3.279, 8.804, 24.726], [8.561, 0.921, 20.567], [3.282, 1.118, 24.682], [3.611, 8.023, 20.385], [3.46, 5.216, 21.003], [8.315, 5.031, 18.899], [7.772, 8.691, 17.236], [5.032, 9.142, 22.919], [6.784, 3.563, 24.721], [5.031, 1.17, 22.724], [5.03, 7.66, 24.297], [3.824, 3.964, 17.307], [3.408, 9.6, 19.258], [6.78, 7.59, 20.397], [3.28, 5.0, 23.19], [1.53, 9.139, 22.915], [7.094, 2.383, 20.341], [8.532, 1.165, 22.725], [6.717, 5.106, 21.057], [6.779, 6.366, 24.661], [3.578, 8.484, 17.566], [1.298, 1.156, 20.602], [-0.424, 5.18, 20.978], [2.575, 10.369, 15.866], [3.28, 3.561, 24.722], [8.396, 6.444, 20.544], [8.337, 1.558, 17.004], [5.044, 6.688, 20.658], [0.753, 6.515, 15.219], [5.83, 2.99, 12.862], [6.858, 2.996, 17.55], [4.251, 2.819, 14.641], [1.673, 2.409, 14.064], [4.794, 5.593, 11.572], [9.299, 5.22, 14.661], [4.74, 1.956, 16.771], [0.107, 8.744, 14.309], [9.718, 3.004, 13.496], [1.007, 1.106, 17.106], [1.876, 0.002, 13.448], [1.234, 1.56, 9.827], [8.27, 10.457, 8.412], [4.519, 6.237, 16.483], [2.431, 4.848, 15.067], [6.704, 5.499, 15.821], [4.714, 2.979, 19.71], [2.826, 7.683, 15.278], [1.4, 6.877, 20.536], [7.321, 6.89, 13.987], [1.807, 2.829, 19.521], [5.874, 8.222, 15.514], [9.516, 6.512, 16.883]]}, "run_times": ["melt and quench of 2 cells with the learned potential PET-MAD, 64 runs (168 atoms): 3,001 to 10,819 s each on 4 vCPUs (AMD EPYC, Intel Xeon).", "r²SCAN relaxation, 126 runs (168 atoms): 140 to 1,086 s each on 16 vCPUs (AMD EPYC, Intel Xeon).", "HSE06 single point, 4 runs (168 atoms): 629 to 934 s each on 16 vCPUs (AMD EPYC, Intel Xeon)."]}